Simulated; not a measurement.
{"material": "amorphous Ge₄₈Sb₇Se₃₀Te₁₅", "family": "selector and phase-change alloys", "design": {"base": "Ge", "second": "Te", "second_percent": 15, "third": "Se", "third_percent": 30, "fourth": "Sb", "fourth_percent": 7}, "nominal_atomic_percent": {"Ge": 48.0, "Sb": 7.0, "Se": 30.0, "Te": 15.0}, "method": "One cell of this glass, which learned potentials quenched from the melt and DFT then relaxed. One cell's values scatter about the glass's. The melts were cooled under a load, which was chosen to bring six trial glasses near their measured densities. So fast a quench leaves more disorder than a real glass has, and the composition may really crystallise or unmix. VASP then calculated the cells in r²SCAN+rVV10 at one k-point, without spin. A cell counts as relaxed if no force is over 0.15 eV/Å. A learned potential proposes how the ions follow a strain or a field, and directions in which it slides are pinned. That can leave one cell's modulus a fifth too high. The moduli are Voigt's averages, an upper bound. Neighbours are counted within 0.4 Å of the sum of their covalent radii but not across four-membered rings, and their means are over the atoms. The mean bond length averages each kind of bond's median. The formation energy is from the elements' crystals and molecules, whose runs had their own cutoff and k-meshes, with no correction. The electrons' responses are plain r²SCAN's. The spectrum is of independent electrons on a finer mesh, with the empty bands raised by HSE06's shift. Tauc's line is fitted where α is 100,000 to 400,000 per cm. The index is at 1550 nm, from that spectrum alone. The index leaves out the defects' absorption, below the Tauc gap or under 0.25 eV in r²SCAN. A nearly gapless cell's index can be a fifth from the others'.", "check_against_measurements": {"summary": "Against measurements on chalcogenide films and glasses, this method's mean error, and its root-mean-square error in a change, were: density 3% low and 4% (32 cases, and 1 with no value); Young's modulus 14% low and 20% (32 cases); index 7% high and 11% (18 cases); dielectric constant κ 4% high and 24% (8 cases, and 2 with no value); Tauc gap 22% low and 29% (27 cases). Over amorphous materials of all sorts, they were 1% high and 2% for 50 bond lengths, and 1% high and 13% for 53 coordination numbers. Between like materials the Tauc gap did no better than predicting no change. There were too few cases to judge dielectric constant κ. No formation energy or thermal conductivity was compared.", "properties": {"density": {"bar": "met", "least_change_taken_as_resolved": "10%"}, "Young's modulus": {"bar": "missed, with an error in a change of 20%, against a bar of 13% and 44% for predicting no change", "least_change_taken_as_resolved": "22%"}, "refractive index": {"bar": "missed, with an error in a change of 11%, against a bar of 3.5% and 22% for predicting no change", "least_change_taken_as_resolved": "13%"}, "mean bond length": {"bar": "missed, with an error in a change of 2.7% among films, against a bar of 2% and 22% for predicting no change", "least_change_taken_as_resolved": "4%"}, "mean coordination number": {"bar": "missed, with an error in a change of 13% (15% among films), against a bar of 10% and 69% for predicting no change", "least_change_taken_as_resolved": "17%"}}, "failed": {"Tauc gap, between like materials": "an error in a change of 29%, against a bar of 9% and 24% for predicting no change"}}, "atoms_in_the_cell": {"Ge": 48, "Sb": 8, "Se": 30, "Te": 15}, "density_g_per_cm3": 5.129, "youngs_modulus_gpa": 28.364, "mean_coordination": 2.97, "mean_bond_length_angstrom": 2.562, "formation_energy_ev_per_atom": -0.027, "refractive_index": 4.337, "tauc_gap_ev": 0.423, "bulk_modulus_gpa": 24.755, "shear_modulus_gpa": 10.834, "hse06_gap_between_levels_at_gamma_ev": 0.911, "failures": ["It gave no response to a field. Its ε∞ was very uneven or far too large, as a level in the gap can make it, and is left out."], "structure_from_the_learned_potential": {"cubic_cell_side_angstrom": 14.086, "positions_angstrom": {"Ge": [[10.323, 5.387, 6.071], [2.381, 7.93, 12.895], [8.737, 1.49, 11.478], [11.135, 13.884, 0.172], [5.347, 4.102, 1.284], [6.001, 1.113, 5.967], [11.087, 0.94, 12.055], [12.354, 14.074, 10.178], [6.84, 9.853, 3.983], [0.305, 11.144, 11.57], [13.938, 2.806, 5.324], [6.84, 1.495, 13.086], [2.159, 8.302, 1.341], [6.113, 13.176, 2.672], [13.043, 9.854, 1.678], [3.911, 11.942, 2.67], [4.073, 6.212, 12.27], [6.864, 10.782, 7.932], [0.94, 0.158, 13.257], [3.889, 2.314, 2.638], [9.116, 7.506, 5.826], [3.642, 5.843, 6.207], [11.693, 8.97, 8.045], [3.436, 9.703, 9.829], [0.004, 7.068, 6.548], [8.398, 5.283, 12.956], [3.258, 5.789, 9.964], [3.791, 0.75, 10.108], [2.854, 13.594, 5.671], [7.828, 12.935, 6.611], [0.915, 10.604, 4.321], [11.913, 3.229, 4.003], [8.907, 10.724, 0.954], [6.027, 9.142, 6.236], [0.544, 1.074, 9.662], [6.589, 9.135, 12.625], [4.456, 1.817, 12.392], [13.87, 0.354, 5.154], [12.723, 2.923, 1.73], [10.582, 0.291, 8.502], [8.245, 6.581, 1.401], [1.008, 9.434, 9.801], [4.935, 3.93, 7.164], [7.355, 13.746, 0.576], [13.915, 6.839, 4.039], [7.605, 9.581, 10.142], [10.709, 8.921, 10.293], [1.027, 4.593, 3.984]], "Sb": [[11.419, 13.48, 4.448], [10.263, 2.68, 7.44], [3.455, 8.504, 6.547], [0.097, 9.639, 7.293], [4.49, 11.885, 8.622], [0.606, 7.065, 10.932], [9.83, 1.797, 4.706], [12.053, 3.398, 11.712]], "Se": [[5.773, 6.383, 1.814], [10.639, 12.608, 6.855], [11.472, 5.594, 3.914], [3.721, 1.937, 6.483], [7.045, 3.327, 6.275], [1.784, 13.322, 10.998], [12.613, 11.736, 10.037], [2.041, 8.333, 4.154], [7.865, 12.08, 4.126], [1.561, 5.385, 7.332], [3.942, 11.433, 5.084], [3.658, 9.883, 12.208], [9.844, 9.614, 6.677], [4.658, 7.733, 9.136], [9.386, 0.512, 1.583], [9.555, 10.932, 10.649], [12.987, 0.536, 1.52], [7.509, 3.38, 0.346], [5.334, 13.038, 10.811], [8.811, 8.53, 13.825], [3.375, 5.02, 3.966], [1.521, 13.964, 3.597], [6.41, 6.665, 12.01], [6.182, 1.385, 3.446], [7.919, 12.033, 13.164], [12.544, 9.916, 3.971], [6.919, 6.958, 6.449], [8.858, 7.513, 9.757], [3.798, 4.097, 13.428], [0.904, 3.72, 1.726]], "Te": [[13.055, 3.109, 7.75], [0.732, 2.655, 12.148], [5.436, 9.872, 1.803], [13.654, 7.332, 1.187], [11.484, 11.227, 14.01], [8.898, 3.949, 10.64], [3.495, 0.483, 0.375], [12.236, 8.02, 12.225], [8.162, 14.055, 9.446], [1.329, 10.936, 1.389], [8.99, 8.442, 3.36], [0.658, 13.222, 7.264], [11.977, 6.34, 7.992], [11.302, 4.383, 0.124], [5.21, 4.004, 9.695]]}}, "structure_relaxed_by_dft": {"cubic_cell_side_angstrom": 14.146, "positions_angstrom": {"Ge": [[10.262, 5.364, 6.127], [2.424, 7.884, 13.151], [8.796, 1.554, 11.497], [11.154, 14.05, 0.197], [5.729, 4.094, 1.614], [5.853, 0.879, 6.117], [11.185, 0.969, 12.096], [12.512, 13.988, 10.299], [6.842, 9.85, 3.956], [0.2, 11.022, 11.843], [14.09, 2.905, 5.31], [6.823, 1.677, 13.086], [1.487, 8.5, 1.376], [6.075, 13.266, 2.632], [12.869, 10.265, 1.667], [4.005, 11.866, 2.408], [4.045, 6.142, 12.446], [6.821, 10.925, 7.938], [0.905, 0.025, 13.229], [3.178, 1.899, 2.586], [9.243, 7.569, 5.792], [3.704, 5.795, 6.189], [11.759, 8.961, 8.073], [3.332, 9.856, 10.046], [0.185, 6.976, 6.582], [8.516, 5.407, 12.929], [3.145, 5.764, 10.05], [3.41, 1.789, 9.503], [3.309, 13.29, 5.901], [7.771, 12.993, 6.591], [0.939, 10.65, 4.27], [11.971, 3.233, 4.07], [8.775, 10.886, 0.919], [6.135, 9.178, 6.278], [0.795, 0.618, 9.774], [6.568, 9.243, 12.791], [4.333, 2.12, 12.403], [0.053, 0.438, 5.085], [12.756, 2.871, 1.783], [10.843, 0.15, 8.53], [8.695, 6.688, 1.435], [0.916, 9.396, 10.017], [5.101, 3.98, 7.183], [7.325, 13.99, 0.553], [13.91, 6.924, 4.042], [7.505, 9.685, 10.206], [10.653, 8.922, 10.262], [1.04, 4.706, 3.943]], "Sb": [[11.687, 13.588, 4.481], [10.581, 2.588, 7.643], [3.625, 8.448, 6.741], [0.163, 9.58, 7.406], [4.327, 11.936, 8.389], [0.603, 7.016, 11.231], [10.012, 1.733, 4.95], [12.266, 3.382, 11.697]], "Se": [[6.379, 6.345, 2.168], [11.117, 12.602, 6.848], [11.291, 5.508, 3.917], [3.683, 2.025, 6.828], [7.087, 3.1, 6.337], [1.792, 12.894, 11.22], [12.629, 11.646, 10.229], [1.964, 8.25, 3.888], [7.77, 12.143, 4.15], [1.77, 5.29, 7.537], [3.919, 11.164, 4.785], [3.623, 9.912, 12.451], [9.895, 9.649, 6.73], [4.575, 7.846, 9.232], [9.393, 0.48, 1.672], [9.546, 10.964, 10.606], [13.06, 0.505, 1.535], [7.75, 3.487, 0.258], [4.903, 13.961, 9.911], [8.882, 8.691, 13.848], [3.445, 4.818, 4.009], [1.916, 14.025, 3.605], [6.353, 6.759, 12.259], [5.74, 1.266, 3.653], [7.79, 12.245, 13.193], [12.559, 10.3, 4.001], [7.051, 6.985, 6.453], [8.741, 7.581, 9.783], [3.924, 4.183, 13.833], [0.923, 3.603, 1.747]], "Te": [[13.389, 3.071, 7.813], [0.857, 2.552, 12.024], [5.542, 9.752, 1.675], [13.05, 7.643, 1.208], [11.314, 11.417, 13.919], [8.974, 4.031, 10.648], [3.482, 0.387, 0.18], [12.121, 7.855, 12.207], [8.34, 0.04, 9.4], [1.17, 11.217, 1.376], [9.146, 8.627, 3.357], [0.812, 13.079, 7.09], [12.101, 6.326, 7.938], [11.532, 4.402, 0.08], [5.373, 4.195, 9.743]]}}, "run_times": ["melt and quench on a learned NEP in LAMMPS, and an anneal on PET-MAD-S 1.6, 6 runs (99 to 101 atoms): 1,143 to 1,308 s each on 4 vCPUs (AMD EPYC).", "r²SCAN+rVV10 relaxation in VASP, 6 runs (99 to 101 atoms): 1,040 to 2,371 s each on 16 vCPUs (AMD EPYC).", "r²SCAN response to a field in VASP, with no result: 5,919 s on 16 vCPUs (AMD EPYC).", "r²SCAN+rVV10 elastic constants in VASP, 6 runs (99 to 101 atoms): 854 to 1,592 s each on 16 vCPUs (AMD EPYC).", "HSE06 levels in VASP, 4 runs (99 to 101 atoms): 176 to 378 s each on 16 vCPUs (AMD EPYC, Intel Xeon).", "r²SCAN optical spectrum in VASP, 4 runs (99 to 101 atoms): 588 to 652 s each on 16 vCPUs (AMD EPYC).", "r²SCAN response to a field in VASP, 3 runs (99 to 101 atoms): 2,261 to 6,665 s each on 16 vCPUs (AMD EPYC).", "r²SCAN+rVV10 force constants in VASP, 3 runs (99 to 101 atoms): 352 to 703 s each on 16 vCPUs (AMD EPYC, Intel Xeon)."]}